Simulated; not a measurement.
{"formula": "Co2MnO6", "space_group": "C2/m", "property": "relaxed structure and formation energy", "method": {"name": "r²SCAN+U+rVV10 (U = 2.3 eV on Co and 1.7 eV on Mn)", "program": "dft", "known_error": "On oxides and halides with a U in our tests, it missed measured formation enthalpies by 0.03 eV per atom and volumes by 2% on average. Its competing phases and elements may have used any of our builds. Put on one zero, their energies agreed within 0.13 meV per atom in nine of ten, but about one magnetic run in fifty ended in another state."}, "notes": ["A learned potential took the relaxation's first steps, and DFT finished it. No distortion of lower symmetry was looked for, except any that an order of spins or orbitals brings, so the crystal may be unstable against one.", "The hull is built from a list of measured and predicted phases of these elements, in the same method. Most of those were relaxed by a learned potential and then loosely by DFT, which in a few left the potential's cell as it was.", "The energies of the metals with a U, and of O₂, F₂ and Cl₂, each have a shift that is fitted to measured formation enthalpies.", "A label such as O1 counts that element's sites, in the structure's order.", "The formation energy is relative to Co's fitted energy, Mn's fitted energy and O₂'s fitted energy.", "In our tests on oxides, the gap in r²SCAN with a U missed measured ones by 0.5 eV on average, and was about as often too wide as too narrow.", "r²SCAN+U+rVV10 can choose the wrong magnetic order, or give one to a crystal that really has none."], "caution": "Some of these results are doubtful; see the notes after them.", "values": {"formation_energy_eV_per_atom": -1.124, "energy_above_hull_meV_per_atom": 163, "band_gap_eV": 1.36, "gap_is_direct": false, "least_direct_gap_eV": 1.51, "density_g_per_cm3": 4.91, "volume_Å3_per_atom": 10.1, "magnetic_order": "ferrimagnetic", "kind_of_order_is_decided_in_this_method": null, "net_moment_μB_per_formula_unit": 3.0, "dimensions_of_bonding": 2, "is_polar": false, "nearest_neighbours_Å": {"Co–O": 1.86, "Mn–O": 1.89}, "neighbours": {"Co": "6 O (1 at 1.86, 2 at 1.87 and 3 at 1.88 Å) [CoO₆ octahedron, angles 82 to 98°]", "Mn": "6 O (4 at 1.89 and 2 at 1.90 Å) [MnO₆ octahedron, angles 82 to 98°]", "O1": "2 Co at 1.88 Å and 1 Mn at 1.90 Å", "O2": "3 Co (1 at 1.86 and 2 at 1.87 Å)", "O3": "1 Co at 1.88 Å and 2 Mn at 1.89 Å"}, "shortest_distances_of_other_pairs_Å": {"Co–Co": 2.8, "Co–Mn": 2.83, "Mn–Mn": 2.83}, "lowest_mixture_of_other_formulas": [{"formula": "Co3O4", "space_group": "Fd-3m", "share_of_atoms": 0.518, "formation_energy_eV_per_atom": -1.294, "structure_is_from": "the Materials Project"}, {"formula": "MnO2", "space_group": "P4_2/mnm", "share_of_atoms": 0.333, "formation_energy_eV_per_atom": -1.849, "structure_is_from": "the Materials Project"}, {"formula": "O2", "share_of_atoms": 0.148}], "energy_above_that_mixture_meV_per_atom": 163}, "structure": {"cell": {"a": 11.921, "b": 2.833, "c": 5.474, "beta": 100.57}, "sites": [["Co", "4i", 0.3328, 0, 0.6643], ["Mn", "2a", 0, 0, 0], ["O", "4i", 0.1606, 0, 0.1089], ["O", "4i", 0.1751, 0, 0.5619], ["O", "4i", 0.4917, 0, 0.7675]], "relaxed_in": "r²SCAN+U+rVV10 (U = 2.3 eV on Co and 1.7 eV on Mn)", "before_relaxation": {"source": "a calculated one from the Alexandria database", "space_group": "C2/m", "cell": {"a": 12.904, "b": 2.881, "c": 6.003, "beta": 106.88}, "sites": [["Co", "4i", 0.3322, 0, 0.664], ["Mn", "2a", 0, 0, 0], ["O", "4i", 0.1564, 0, 0.1231], ["O", "4i", 0.1803, 0, 0.5483], ["O", "4i", 0.4856, 0, 0.7791]]}}, "notes_on_the_results": {"notes": ["Through its 6 O, Co shares edges with 4 Co and 2 Mn. Through its 6 O, Mn shares edges with 4 Co and 2 Mn.", "The strongest bonds, judged by their lengths, form layers, and the shortest contact between those is O–O at 2.97 Å.", "Another structure of this formula, one from the Materials Project in space group Cmce, lies 6 meV per atom above the crystal.", "In its magnetic order, a distortion strains the crystal by up to 0.3%, which is averaged out in the structure that is given.", "Occupations of the d shells' natural orbitals, out of 1 for each spin, with U = 2.3 eV on Co and 1.7 eV on Mn: Co, majority 0.99 × 3, 0.56, 0.55 and minority 0.99 × 2, 0.44, 0.41, 0.15; Mn, majority 0.99 × 3, 0.51, 0.50 and minority 0.34, 0.32, 0.12, 0.11, 0.10.", "The electrons with a U may settle in several states, and this is the lowest that a search found in this cell.", "Both edges of the gap belong to the majority spin. Its gap is called direct or indirect in the zone of the magnetic cell, which is twice as large as the crystal's primitive cell and folds its bands.", "The search for the ground state also went on from the structure and moments of another calculation of this crystal, which had ended lower than its usual starts, and whose times aren't counted here.", "An antiferromagnet with a longer period may be lower."]}, "run_times": {"relaxation_and_ground_state": ["The learned potential PET-OMat, first guess at the structure, which DFT may not use (9 atoms): 11 s on 4 vCPUs (AMD EPYC).", "r²SCAN+U+rVV10 single point, 18 runs (9 atoms): from 7 s (120 k-points, light settings) to 25 s (96 k-points, spin-polarised) on 4 vCPUs (AMD EPYC), summing to 4.5 min.", "r²SCAN+U+rVV10 single point, 25 runs (spin-polarised, light settings): from 6 s to 23 s (both of those: 18 atoms, 60 k-points) on 16 vCPUs, summing to 4.0 min.", "r²SCAN+U+rVV10 search for the lowest filling of the orbitals, 3 runs (spin-polarised, light settings): from 40 s (18 atoms, 18 k-points) to 1.8 min (9 atoms, 30 k-points) on 4 vCPUs (AMD EPYC), summing to 3.2 min.", "r²SCAN+U+rVV10 search for the lowest filling of the orbitals (18 atoms, 18 k-points, spin-polarised, light settings): 15 s on 16 vCPUs (Intel Xeon).", "r²SCAN+U+rVV10 relaxation, 9 runs (spin-polarised): from 11 s (9 atoms, 120 k-points, 2 steps) to 58 s (9 atoms, 450 k-points, 13 steps) on 16 vCPUs (AMD EPYC), summing to 3.4 min.", "r²SCAN+U+rVV10 single point, 3 runs (18 atoms, spin-polarised): from 7 s to 33 s (both of those: 36 k-points, light settings) on 16 vCPUs (Intel Xeon), summing to 73 s.", "r²SCAN+U+rVV10 relaxation, 4 runs (18 atoms, spin-polarised): from 42 s to 52 s (both of those: 240 k-points, 2 steps) on 16 vCPUs (Intel Xeon), summing to 3.0 min.", "r²SCAN+U+rVV10 single point with band energies, 3 runs (18 atoms, 240 k-points, spin-polarised): from 24 s (bands at 45 k-points) to 58 s (bands at 212 k-points) on 16 vCPUs (Intel Xeon), summing to 1.9 min.", "Together these used 4.2 vCPU-hours."]}}